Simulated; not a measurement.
{"formula": "TaCl4F", "space_group": "I-4", "property": "lattice thermal conductivity", "of": {"temperature_K": 300}, "method": {"name": "the phonons' Boltzmann equation with three-phonon, four-phonon and isotope scattering, and wave-like tunnelling between branches, on forces from r²SCAN+rVV10", "program": "The DFT code, phono3py 4.13 and FourPhonon 1.3, with our own scripts for the force constants", "known_error": "In our tests near 300 K, some in PBEsol, crystals that were too anharmonic for this method or had imaginary modes came out at 0.3 to 4 times the measured value."}, "notes": ["An element's sites are numbered in the order in which the structure lists them.", "Wavevectors q are in the reciprocal axes of the conventional cell. After ≡ comes the shortest equivalent one.", "The values leave out spin–orbit coupling.", "The remaining notes are on the crystal's structure and ground state.", "In a crystal of molecules, the gap in r²SCAN+rVV10 was typically 35 to 45% narrower than by G₀W₀ in our tests."], "caution": "Some of these results are doubtful; see the notes after them.", "values": {"conductivity_W_per_m_K": null}, "structure": {"cell": {"a": 12.496, "c": 7.98}, "sites": [["Ta", "8g", 0.0476, 0.227, 0.0314], ["Cl", "8g", 0.042, 0.1701, 0.3066], ["Cl", "8g", 0.0368, 0.2336, 0.743], ["Cl", "8g", 0.0604, 0.6299, 0.0709], ["Cl", "8g", 0.1921, 0.7085, 0.4519], ["F", "8g", 0.0825, 0.8751, 0.0085]], "relaxed_in": "r²SCAN+rVV10", "starting_structure": "a measured one from the Crystallography Open Database"}, "ground_state": {"method": "r²SCAN+rVV10", "program": "dft", "energy_above_hull_meV_per_atom": 0, "magnetic_order": "none"}, "notes_on_the_results": {"notes": ["The conductivity isn't settled, since at 300 K the calculated widths of its phonons are on average 8.6% of their frequencies, and we trust this perturbation theory only up to 8%. Without four-phonon scattering, whose calculated rates are unsure once they are so high, the mean width would be 4.2%. The fitted force constants give no imaginary phonon.", "Much of the heat would pass by tunnelling between modes, which this method overestimates in a crystal of weakly bound layers, chains or molecules. The solution itself came to 0.27 W/(m K), as a mean over directions. That and the figures below may be far off, and count as no values. In our tests, crystals that were too anharmonic mostly came out at 0.4 to 0.9 times their measured conductivities, but CuI at 4 times. The force constants were fitted to the forces in 70 randomly displaced supercells, with Born charges found by perturbation theory with r²SCAN.", "By direction, the solution came to 0.30 W/(m K) in the plane of a and b, and 0.22 along c. The lowest isn't settled, since much of it is tunnelling between modes, which this method overestimates across weakly bound layers or chains. The middle principal value, 0.30, may be too high, since 64% of it is tunnelling between modes, which this method overestimates across weakly bound chains or molecules.", "The heat capacity is 1.44 MJ/(m³ K). In displacements as large as classical thermal motion's, the cubic forces are 18% of the harmonic ones. The strongest bonds set that figure, which says little of a loosely held atom. Over all the modes, most of which carry little heat, the phonons' widths are on average 8.6% of their frequencies, and would be 4.2% without four-phonon scattering. Four-phonon collisions make 29% of the scattering of those that carry the heat.", "Half of the heat is carried by phonons below 17 cm⁻¹, and nine tenths below 295, in a spectrum that reaches 556 and whose widest gap runs from 428 to 502. Half is carried by free paths of over 5.5 nm, in modes that hold 0.42% of the heat capacity. Half is carried by phonons that are faster than 1.2 km/s, and half by those that live longer than 5.0 ps. These medians follow whichever modes still carry the heat, so more scattering can raise them.", "By frequency, in steps of 50 cm⁻¹ from zero, the shares of the heat are 79, 5, 4, 1, 1, 1, 1 and 5%, with 5% above 400. By branch, counted from the lowest at each wavevector, the first 6 carry 24, 26, 23, 1, 1 and 1%, and the other 66 together 24%.", "These are the 8 modes with the largest shares of the heat on this mesh of 350 wavevectors, each with its number of equivalent wavevectors, its frequency, speed and lifetime, and their joint share: branch 3 at q = (1/5, 0, 0), ×4, 12 cm⁻¹, 2.2 km/s, 8.7 ps, 5.7%; branch 2 at q = (1/5, 0, 0), ×4, 8 cm⁻¹, 1.6 km/s, 16 ps, 5.2%; branch 1 at q = (1/5, 0, 0), ×4, 5 cm⁻¹, 1.4 km/s, 16 ps, 4.5%; branch 3 at q = (1/5, 0, 1/7), ×8, 17 cm⁻¹, 1.8 km/s, 5.5 ps, 4.4%; branch 3 at q = (0, 0, 1/7), ×2, 13 cm⁻¹, 2.0 km/s, 13 ps, 4.0%; branch 2 at q = (1/5, 0, 1/7), ×8, 11 cm⁻¹, 1.3 km/s, 8.9 ps, 3.6%; branch 1 at q = (1/5, 0, 1/7), ×8, 9 cm⁻¹, 1.1 km/s, 13 ps, 3.6%; branch 3 at q = (1/5, 1/5, 0), ×4, 17 cm⁻¹, 1.9 km/s, 6.2 ps, 2.7%. The modes nearest Γ also stand for the longer waves that the mesh misses, so their shares, and those of the lowest frequencies, depend on the mesh. The four-phonon rates are sampled at random, so the lifetime and share of a mode that is scattered mostly that way can be far off.", "It would be 20% higher without four-phonon scattering, 1% higher with one isotope of each element, and the same by relaxation times, which treat every collision as resisting the flow. Tunnelling between modes gives 63% of it, or 0.17 W/(m K), which is left out of the shares of the heat above. Our own correction for the longest sound waves, which phono3py's mesh samples poorly, gives 6% of the conductivity. In grains of 100 nm, whose walls scatter every phonon, it is 0.26 W/(m K), or 96% as much. That includes 0.17 W/(m K) of tunnelling, which was calculated again with the walls' scattering added to the modes' widths. Of the heat in those grains, tunnelling aside, half is carried below 17 cm⁻¹ and nine tenths below 352, and the lowest three branches carry 71%. Tunnelling isn't calculated again for the mean values without four-phonon scattering and with one isotope of each element, but is held at 0.17 W/(m K).", "By the fitted force constants, the lowest optical mode at Γ is 30 cm⁻¹, moving the atoms mostly along c, with 62% of its kinetic energy on Cl (25% on Cl4 and 14% on Cl2) and 37% on Ta; and the lowest mode of the waves that double the cell, at the zone-boundary point q = (0, 0, 1) ≡ (1, 0, 0), is 13 cm⁻¹, with 67% of its kinetic energy on Cl (27% on Cl4 and 17% on Cl2) and 32% on Ta. Under 40 cm⁻¹ the fit can be off by tens of cm⁻¹, and can hide a weak instability. A mode can be low because its atoms are heavy, so these shares needn't show which atom is held most loosely.", "At 300 K its phonons are strongly damped. Heat then also shifts their frequencies, which is left out, and can change the value by a third or more.", "In its harmonic spectrum, by frozen waves, a mode at Γ or on the zone's boundary is too soft, beside the calculation's noise, to be sure of its frequency or that it's real.", "The remaining notes are on the crystal's structure and ground state.", "The crystal's relaxation moved far from the starting structure."]}, "run_times": {"this_property": ["Drawing of randomly displaced supercells: 2 s on 4 vCPUs (AMD EPYC).", "r²SCAN+rVV10 single point, 72 runs: from 9 s (96 atoms, 2 k-points) to 70 s (120 atoms, 4 k-points) on 16 vCPUs, summing to 26 min.", "r²SCAN+rVV10 single point, 2 runs (72 atoms, 1 k-point): 27 to 32 s each on 4 vCPUs (Intel Xeon).", "r²SCAN DFPT permittivity and Born charges with their ground state (24 atoms, 3×3×3 k-mesh, further k-points of its own for the field's response): 32 s on 16 vCPUs (Intel Xeon).", "phono3py and FourPhonon, phonon Boltzmann transport with three-phonon scattering and randomly sampled four-phonon processes, after a fit of force constants to given forces (24 atoms, 350 three-phonon q-points): 7.6 min on 16 vCPUs (AMD EPYC).", "Together these used 9.2 vCPU-hours."]}}